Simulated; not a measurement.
{"formula": "CsPb2PdBr8", "space_group": "P-1", "property": "electric field gradients and quadrupole couplings", "method": {"name": "r²SCAN+rVV10", "program": "dft", "known_error": "In our tests on 74 crystals, none a known magnet or with a U, 83 quadrupole couplings lay typically 10% from the measured ones, but small ones can be far off, and in four salts with nearly degenerate d orbitals Fe's Mössbauer splittings were mostly 1.6 to 3 times too large."}, "notes": ["The gradients are for atoms at rest. Vzz is the tensor's principal value of largest size. A coupling is the size of eQVzz/h, for the isotope's tabulated quadrupole moment Q (Stone, IAEA, INDC(NDS)-0833, 2021). A site's number counts its element's sites in the structure's order.", "Spin–orbit coupling is left out, which can move the gradients at and beside Pb. In our tests it moved some heavy elements' by next to nothing, and Bi's in Bi₂Se₃ by over half.", "We haven't compared a gradient at Pb with measurement, so the known error doesn't cover it.", "The gradients are those of the magnetic state, whose order, uneven filling of the orbitals or slight distortion can give a site a gradient or an asymmetry that the structure's symmetry forbids. Where it makes a site's atoms differ, the largest is given. An NQR line leaves out the hyperfine field of that order, which would split it.", "The remaining notes are on the crystal's structure and ground state.", "Without a U, the gap in r²SCAN+rVV10 of a compound with moments on an open d shell can be several times too narrow.", "r²SCAN+rVV10 can choose the wrong magnetic order, or give one to a crystal that really has none."], "caution": "Some of these results are doubtful; see the notes after them.", "values": {"sites": {"Cs": {"Vzz_1e21_V_per_m2": 5.25, "asymmetry": 0.88, "isotope": "133Cs", "quadrupole_coupling_size_MHz": 0.436, "highest_NQR_line_MHz": 0.086}, "Pb": {"Vzz_1e21_V_per_m2": 13.8, "asymmetry": 0.91}, "Pd": {"Vzz_1e21_V_per_m2": null}, "Br1": {"Vzz_1e21_V_per_m2": 35.9, "asymmetry": 0.63, "Vzz_axis": "towards a neighbouring Pd", "isotope": "79Br", "quadrupole_coupling_size_MHz": 268, "highest_NQR_line_MHz": 143}, "Br2": {"Vzz_1e21_V_per_m2": 40.3, "asymmetry": 0.18, "Vzz_axis": "towards a neighbouring Pd", "isotope": "79Br", "quadrupole_coupling_size_MHz": 301, "highest_NQR_line_MHz": 151}, "Br3": {"Vzz_1e21_V_per_m2": 29.4, "asymmetry": 0.45, "Vzz_axis": "towards a neighbouring Pd", "isotope": "79Br", "quadrupole_coupling_size_MHz": 219, "highest_NQR_line_MHz": 113}, "Br4": {"Vzz_1e21_V_per_m2": 13.1, "asymmetry": 0.73, "Vzz_axis": "at 34° to its shortest bond (to Pb)", "isotope": "79Br", "quadrupole_coupling_size_MHz": 97.9, "highest_NQR_line_MHz": 53.1}}}, "structure": {"cell": {"a": 6.77, "b": 6.95, "c": 8.974, "alpha": 67.77, "beta": 86.78, "gamma": 78.54}, "sites": [["Cs", "1a", 0, 0, 0], ["Pb", "2i", 0.4864, 0.6273, 0.7215], ["Pd", "1b", 0, 0, 0.5], ["Br", "2i", 0.0302, 0.675, 0.7549], ["Br", "2i", 0.2721, 0.1098, 0.6015], ["Br", "2i", 0.2744, 0.7488, 0.3776], ["Br", "2i", 0.4441, 0.2504, 0.0085]], "relaxed_in": "r²SCAN+rVV10", "starting_structure": "a calculated one from the Alexandria database"}, "ground_state": {"method": "r²SCAN+rVV10", "program": "dft", "energy_above_hull_meV_per_atom": 51, "magnetic_order": "antiferromagnetic"}, "notes_on_the_results": {"notes": ["In 10²¹ V/m², Vzz comes out as −5.9 (asymmetry 0.09) at Pd. That isn't given as a value, since it's what is left of large parts that cancel, on which our codes have disagreed.", "By Löwdin's projections, Br1's p orbital along the axis of Vzz holds 1.58 electrons, and the two across it 1.85 each on average; Br2's p orbital along the axis of Vzz holds 1.55 electrons, and the two across it 1.86 each on average; Br3's p orbital along the axis of Vzz holds 1.64 electrons, and the two across it 1.87 each on average. These counts move charge from anions to cations, so they compare only between sites with like neighbours, and to about 0.03 electron. In our tests such counts followed large changes of a gradient, but not always those of about 10%.", "Where the asymmetry is near 1, Vzz's sign and axis say little."]}, "run_times": {"this_property": ["r²SCAN+rVV10 single point with electric field gradients (24 atoms, 60 k-points, spin-polarised): 1.9 min on 16 vCPUs (Intel Xeon).", "r²SCAN+rVV10 single point (24 atoms, 60 k-points, spin-polarised): 94 s on 16 vCPUs (Intel Xeon).", "Together these used 55 vCPU-minutes."]}}